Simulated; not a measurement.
{"step": "SiClOC(CH3)(CHC(CH3)(O))* → acac* + SiCl*", "abbreviations": {"acac": "acetylacetonate, C5H7O2"}, "face": "IrSi(011)", "about": "Part of a network of reactions for the thermal atomic layer deposition of IrSi on itself. The slab was cut from the crystal at rev-vdW-DF2's lattice (a = 5.556, b = 3.295, c = 6.265 Å), and is 7.4 Å thick, with its lowest 50% of atoms held and Si outermost. In rev-vdW-DF2 it had the lowest surface energy, by only 1 to 3%, of 38 endings of 9 low-index faces that aren't polar, each in its smallest cell, at chemical potentials midway between those of the film's equilibria with its two neighbouring solids. In rev-vdW-DF2's tests of this slab with Cl, CO and an adatom, a finer k-mesh than the energies' moved an energy of adsorption by up to 0.03 eV (1.6%), and more held layers by 0.07 eV (4.1%), where the percentages are of those energies' mean size.", "method": "Plane-wave PAW DFT in our DFT code. rev-vdW-DF2 made the structures and vibrations, from starts that learned potentials proposed, and r²SCAN+rVV10, optB88-vdW and RPBE are single points on those structures. optB88-vdW is close kin to rev-vdW-DF2, so their agreement shows little, and RPBE has no dispersion, so it binds large fragments too weakly. A star marks what is adsorbed. Each fragment is alone in its cell on a clean face, where a film that grows is crowded and rough. Energies are electronic, with no zero-point energy unless they say so. The slab is Ir48Si48, with its lowest 48 atoms held, in a cell of 1.57 nm² by 25 Å, with a dipole correction. Its k-mesh is 2×2 shifted for structures and 2×2 shifted for energies, which are extrapolated from a Gaussian smearing of 0.2 eV. Each energy had a search for lower electronic states. rev-vdW-DF2's also tested for a magnet, and the other methods have spin only where it found one. Wavenumbers are with the slab held still, so by the reduced mass the stretch of a bond to one of its atoms is too low, by up to about half where that atom is much the lighter. Reactants and products are each at their lowest found, and apart, from runs that aren't among those timed here. Atoms count as bonded within 1.22 times the sum of their covalent radii plus 0.1 Å, and hollows of different stacking aren't told apart.", "search": "The learned potential PET-MAD began 18 scans and 40 guesses with the bonds half made, and refined the lowest, which it also tried at 24 other places. Another learned potential climbed from 32 copies of the lowest tops. DFT tried 2 of the lowest paths, and a lower one may exist. Moves between sites and conformers are taken to be faster than the step. One calculator jumped between all these structures, which is the likely cause of any warning on its trajectory's energy.", "known_errors": ["Against 15 barriers of small molecules on Ru, Rh, Ir and NiAl, derived from measurements (three are those of functionals that match molecular beams, one of them RPBE), the mean absolute error was 0.41 eV (46% of the mean size) in rev-vdW-DF2, 0.50 (55%) in r²SCAN+rVV10, 0.35 (39%) in optB88-vdW and 0.16 (18%) in RPBE. On average rev-vdW-DF2 put the 7 from the gas 0.56 eV (77%) too low, the 5 splittings on the surface 0.29 eV (31%) too low and the 3 recombinations 0.28 eV (22%) too high. In rev-vdW-DF2, 29 differences between them of over 0.2 eV (0.87 on average) were 58% off, and 86% had the right sign. So rev-vdW-DF2 missed our pass mark (0.2 eV and 25%, with differences under 50% off and 85% right in sign). RPBE met it. Trends between faces are barely tested. No measured case had a halogen, a precursor or a large ligand, or was on Mo or a silicide.", "A random 162 steps were searched again on PET-MAD alone, about three times as hard and from another seed. In rev-vdW-DF2 its top was over 0.1 eV lower (about 14% of a typical barrier) in 24, and that much higher in 11. Only 10 of the lower ones were converged saddles that lead to the products, and those were at most 0.5 eV lower.", "As a test of the program alone, VASP made r²SCAN+rVV10 single points on the same structures for 1099 steps of smaller fragments without spin. Its barriers differed from our DFT code's by a mean 0.004 eV (0.6% of their mean size), and by at most 0.03."], "outcome": "The top is a saddle that was converged on DFT's forces, with a negative curvature along its mode. DFT relaxations from its two sides gave the structures before and after it. Those could stop at 0.05 eV/Å, so either may be a shelf and no true minimum.", "top_above_the_reactants_eV": {"rev-vdW-DF2": 1.25, "r²SCAN+rVV10": 1.46, "optB88-vdW": 1.2, "RPBE": 0.97, "range": "0.49 eV, 40% of their mean size (0.26 eV without RPBE)"}, "reaction_energy_eV": {"rev-vdW-DF2": 0.76, "r²SCAN+rVV10": 0.8, "optB88-vdW": 0.95, "RPBE": 0.74, "range": "0.21 eV, 26% of their mean size (0.19 eV without RPBE)", "signs": "agree"}, "rates": {"about": "By transition-state theory, at kT/h over the highest in free energy of the top and the two sides, with no tunnelling, diffusion or count of equivalent paths. Where two fragments meet, a constant is per site, and is to be multiplied by both coverages. The adsorbate's atoms vibrate harmonically on a rigid slab, with imaginary modes and those under 50 cm⁻¹ raised to that, which understates the entropy of what is loosely bound.", "°C": [200, 300, 400], "forward": {"rev-vdW-DF2_zero_point_change_to_the_top_eV": -0.07, "rev-vdW-DF2_prefactor_over_the_top_at_300_°C_per_s": "1.3e+14", "log10_rate_constant_per_s": {"rev-vdW-DF2": [1.4, 3.7, 5.4], "r²SCAN+rVV10": [-0.8, 1.9, 3.8], "optB88-vdW": [2.0, 4.2, 5.7], "RPBE": [4.4, 6.1, 7.4], "range": [5.2, 4.2, 3.6], "range_without_RPBE": [2.8, 2.3, 1.9]}}, "backward": {"rev-vdW-DF2_zero_point_change_to_the_top_eV": -0.03, "rev-vdW-DF2_prefactor_over_the_top_at_300_°C_per_s": "2.5e+14", "log10_rate_constant_per_s": {"rev-vdW-DF2": [9.5, 10.5, 11.1], "r²SCAN+rVV10": [7.7, 8.9, 9.8], "optB88-vdW": [12.0, 12.5, 12.9], "RPBE": [12.2, 12.7, 13.0], "range": [4.5, 3.8, 3.2], "range_without_RPBE": [4.3, 3.6, 3.1]}}}, "in_rev-vdW-DF2": {"apart": {"SiClOC(CH3)(CHC(CH3)(O))*": "O to 1 Si; C to 1 Si; Si to 2 Ir", "acac*": "C to 1 Ir (×3); O to 1 Si (×2)", "SiCl*": "Si to 3 Ir and 2 Si"}, "along_the_path": {"before": {"eV_against_the_top_on_the_structures_mesh": -1.22, "parting_O14–Si15_Å": 1.65, "bonded": "O to 1 Si; C to 1 Si; Si to 2 Ir"}, "top": {"eV_against_the_top_on_the_structures_mesh": 0.0, "parting_O14–Si15_Å": 2.3, "bonded": "O to 1 Si (×2); Si to 2 Ir"}, "after": {"eV_against_the_top_on_the_structures_mesh": -0.09, "parting_O14–Si15_Å": 3.04, "bonded": "O to 1 Si (×2); Si to 2 Ir"}}, "at_the_top": {"bonds_to_the_slab_Å": {"O6–Si(s)": [1.74], "O14–Si(s)": [1.82], "Si15–Ir(s)": [2.3, 2.31]}, "own_bonds_Å": {"C1–C5": 1.49, "C5–O6": 1.32, "C5–C7": 1.41, "C7–C9": 1.39, "C9–C10": 1.49, "C9–O14": 1.34, "Si15–Cl16": 2.07}, "bader_charge_e": -0.18, "bader_charges_e": {"C1": 0.01, "C5": 0.68, "O6": -1.34, "C7": -0.01, "C9": 0.6, "C10": 0.03, "O14": -1.35, "Si15": 1.67, "Cl16": -0.73}, "work_function_eV": {"clean": 4.95, "with_it": 4.13}, "d_band_centre_of_the_bonded_atoms_when_clean_eV": -2.11, "largest_move_of_a_slab_atom_Å": 0.26, "wavenumbers_cm-1": "68i 57 58 71 80 92 98 133 150 151 170 189 221 262 303 339 371 410 473 519 558 596 612 811 874 921 983 992 1001 1013 1146 1231 1301 1326 1341 1347 1402 1407 1421 1438 1521 2872 2916 2966 2966 3048 3049 3083", "structure_Å": "C1 0.00 0.00 2.89; H2 -0.82 -0.11 3.60; H3 -0.41 0.40 1.94; H4 0.73 0.75 3.25; C5 0.69 -1.29 2.60; O6 1.76 -1.21 1.84; C7 0.25 -2.49 3.19; H8 -0.47 -2.36 3.99; C9 0.57 -3.82 2.92; C10 0.12 -4.94 3.78; H11 -0.44 -4.60 4.66; H12 0.99 -5.53 4.10; H13 -0.52 -5.63 3.19; O14 1.26 -4.22 1.83; Si15 3.45 -3.93 1.19; Cl16 4.00 -3.11 3.01; Si(s) 1.97 -0.96 0.13; Si(s) 0.71 -4.29 0.10; Ir(s) 2.67 -3.14 -0.83; Ir(s) 4.69 -5.11 -0.35"}}, "run_times": ["a search for a fragment's poses with the learned potential PET-MAD (112 atoms): 964 s on 16 vCPUs (Intel Xeon).", "a search for a step's saddles with the learned potential PET-MAD (112 atoms): 1,670 s on 16 vCPUs (AMD EPYC).", "rev-vdW-DF2 search for a saddle and its ends in our DFT code, with the learned potential PET-MAD choosing the steps (112 atoms): 1,090 s on 16 vCPUs (AMD EPYC).", "rev-vdW-DF2 relaxation of a slab in our DFT code (96 atoms): 55 s on 16 vCPUs (AMD EPYC).", "rev-vdW-DF2 single point on a slab in our DFT code, with a search for lower electronic states, 3 runs (96 to 112 atoms): 29 to 397 s each on 16 vCPUs (AMD EPYC).", "r²SCAN+rVV10 single point on a slab in our DFT code, with a search for lower electronic states, 2 runs (96 to 112 atoms): 116 to 156 s each on 16 vCPUs (AMD EPYC).", "optB88-vdW single point on a slab in our DFT code, with a search for lower electronic states, 2 runs (96 to 112 atoms): 31 to 197 s each on 16 vCPUs (AMD EPYC, Intel Xeon).", "RPBE single point on a slab in our DFT code, with a search for lower electronic states, 2 runs (96 to 112 atoms): 21 to 63 s each on 16 vCPUs (AMD EPYC, Intel Xeon).", "searches for saddles and their ends with a learned potential, and not DFT (112 atoms): 28 s on one shared H100.", "rev-vdW-DF2 force constants of an adsorbate by finite differences in our DFT code, 3 runs (112 atoms): 2,160 to 2,315 s each on 16 vCPUs (Intel Xeon)."]}